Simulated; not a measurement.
{"formula": "Ge3O4", "space_group": "P4_2/mbc", "property": "point defect", "of": {"defect": "interstitial H"}, "method": {"name": "HSE06 supercell at one k-point, with the atoms held where r²SCAN left them after a search in PBEsol, and corrected for its size", "program": "VASP 6.6.1, with our DFT code for the band gap and the permittivities, and pydefect 0.10.1 for the correction", "known_error": "Hydrogen's levels were 0.09 eV from measured ones on average in eight semiconductors, though in wide gaps it came out deep where a shallow state is also seen."}, "notes": ["Charges from +1 to −1 were calculated, in a supercell of 56 atoms whose images lie 9.8 Å apart. There, at one mean-value k-point, away from Γ, VASP relaxed 14 defect structures with PBEsol, and then, with r²SCAN, the best at each charge that the defect held. A relaxation stops, often at its first step in the second functional, once it is predicted to gain under 4 meV more in the first or 8 meV in the second, and that gain is counted. One that runs out of steps may have up to 50 meV left. The size correction (after Kumagai and Oba) uses a static permittivity of 12.1 to 15.7 by axis.", "Only its likeliest places were calculated, so a lower one may have been missed. Only the nearest neighbours are listed, so longer bonds may be left out.", "The remaining notes are on the crystal's structure and ground state.", "The gap in r²SCAN is typically 20 to 30% too narrow, by our tests."], "caution": "Some of these results are doubtful; see the notes after them.", "structure": {"cell": {"a": 8.042, "c": 5.641}, "sites": [["Ge", "4d", 0, 0.5, 0.25], ["Ge", "8h", 0.1479, 0.1674, 0], ["O", "8g", 0.3318, 0.8318, 0.25], ["O", "8h", 0.1023, 0.6203, 0]], "relaxed_in": "r²SCAN", "starting_structure": "a guess, made by putting other elements into another crystal's structure, and relaxing or resizing it with learned potentials"}, "values": {"host_band_gap_eV": 3.18, "stable_charges": [1, -1], "transition_levels": [{"charges": "+1/-1", "above_valence_band_eV": 2.02, "below_conduction_band_eV": 1.16}]}, "ground_state": {"method": "r²SCAN", "program": "our DFT code", "energy_above_hull_meV_per_atom": 100, "magnetic_order": "none"}, "notes_on_the_results": {"notes": ["VASP then ran HSE06 on three of the defect's structures and on the perfect cell, with the atoms held. Those are the states that were stable in r²SCAN or might become so, and the hybrid hasn't tested any other charge. The valence-band top is the perfect cell's highest level, moved by r²SCAN's step from its k-point to the true top, and the gap of 3.2 eV is HSE06's by our DFT code.", "As the Fermi level rises through the gap, the defect's charge goes from +1 to −1. (+1/−1) lies 2.02 eV above the valence-band top and 1.16 eV below the conduction-band bottom. It takes more than one electron at once (negative U), and there the charge 0 lies 0.48 eV higher.", "Counting from the valence-band top, the study from r²SCAN's energies, in the same gap, has (+1/−1) at 1.92 eV.", "At a charge of +1, it has 1 Ge at 1.56 Å. At a charge of −1, it has 2 Ge at 1.72 to 1.94 Å.", "HSE06 often makes so wide a gap too narrow, by a few tenths of an eV or, in the widest, by over 2 eV, so levels may lie further from one edge or both than is given, and one just inside the true gap may be missed.", "The remaining notes are on the crystal's structure and ground state.", "Learned potentials relaxed some other structures of this formula and put them higher, and DFT didn't calculate them, so one may still be lower."]}, "run_times": {"this_property": ["Our DFT code, r²SCAN single point (28 atoms, 24 k-points): 11 s on 4 vCPUs (AMD EPYC).", "Our DFT code, HSE06 single point with band energies (28 atoms, 36 k-points, bands at 1 k-point): 1.9 min on 16 vCPUs (AMD EPYC).", "Our DFT code, r²SCAN single point with band energies (28 atoms, 54 k-points, bands at 4 k-points): 18 s on 4 vCPUs (AMD EPYC).", "Our DFT code, r²SCAN DFPT Γ-point phonons, permittivity and Born charges with their ground state (28 atoms, 48 k-points, further k-points of its own for the field's response): 1.8 min on 16 vCPUs (AMD EPYC).", "pydefect, finite-size charge corrections, 16 runs: 2 to 3 s each on 4 vCPUs (AMD EPYC), summing to 35 s.", "Its runs, timed or not, include those on the perfect crystal, and the semilocal search for the defect's structures."]}}